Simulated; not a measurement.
{"formula": "Na2CePuTe4", "space_group": "P2/m", "property": "relaxed structure and formation energy", "method": {"name": "r²SCAN+rVV10", "program": "dft", "known_error": "On compounds of Pa to Cm in our tests, with or without rVV10, it missed over 50 measured formation enthalpies by 0.07 to 0.08 eV per atom and 147 volumes by 2.2% on average."}, "notes": ["A learned potential took the relaxation's first steps, and DFT finished it. No distortion of lower symmetry was looked for, except any that an order of spins or orbitals brings, so the crystal may be unstable against one.", "The hull is built from a list of measured and predicted phases of these elements, in the same method. Most of those were relaxed by a learned potential and then loosely by DFT, which in a few left the potential's cell as it was.", "In our tests the cohesive energies of Th to Cm missed by up to 1 eV per atom.", "The density takes Pu's mass number as 244.", "A label such as Na1 counts that element's sites, in the structure's order.", "The formation energy is relative to bcc Na, fcc Ce, distorted δ-Pu (not its usual form, antiferromagnetic in r²SCAN+rVV10, unlike the real metal) and trigonal Te.", "Our list of phases has no other structure of this formula, so none was compared.", "r²SCAN leaves the 4f electron of trivalent Ce at the Fermi level, which can make an insulator a metal. A partly filled 4f shell has several states in r²SCAN, and a calculation can end in one that is up to 0.1 eV per atom above the lowest.", "A partly filled 5f shell has several states in r²SCAN, and a calculation can end in one that is up to 0.1 eV per atom above the lowest, with another gap and another ranking of the magnetic orders.", "The moments on plutonium are the spins alone, without the orbital moment, which opposes the spin and is usually as large or larger. The real moments on plutonium, and their order, may be quite different, or they may vanish. With five 5f electrons plutonium's real moment is about 1 μB at most, and with six it is zero, so a larger spin here doesn't mean a larger real moment.", "Plutonium has no stable isotope, so this crystal is radioactive.", "Beside the open 4f shell of trivalent Ce, Eu or Yb, the gap in r²SCAN+rVV10 usually opens at the 4f levels, and was 4 to 8 times too narrow in our tests on five oxides.", "r²SCAN+rVV10 can choose the wrong magnetic order, or give one to a crystal that really has none.", "The moment on Ce is the spin alone, without the orbital moment, which opposes the spin and is usually larger."], "caution": "Some of these results are doubtful; see the notes after them.", "values": {"formation_energy_eV_per_atom": -1.468, "energy_above_hull_meV_per_atom": 0, "cohesive_energy_eV_per_atom": 4.01, "band_gap_eV": 0.23, "gap_is_direct": true, "least_direct_gap_eV": 0.23, "density_g_per_cm3": 5.92, "volume_Å3_per_atom": 32.98, "magnetic_order": "antiferromagnetic", "kind_of_order_is_decided_in_this_method": false, "net_moment_μB_per_formula_unit": 0.0, "dimensions_of_bonding": 3, "is_polar": false, "nearest_neighbours_Å": {"Pu–Te": 3.15, "Ce–Te": 3.19, "Na–Te": 3.22}, "neighbours": {"Na1": "6 Te at 3.26 Å [NaTe₆ octahedron]", "Na2": "6 Te (2 at 3.22 and 4 at 3.23 Å) [NaTe₆ octahedron]", "Ce": "6 Te at 3.19 Å [CeTe₆ octahedron]", "Pu": "6 Te at 3.15 Å [PuTe₆ octahedron]", "Te1": "1 Pu at 3.15 Å, 2 Ce at 3.19 Å and 3 Na (2 at 3.23 and 1 at 3.26 Å)", "Te2": "2 Pu at 3.15 Å, 1 Ce at 3.19 Å and 3 Na (1 at 3.22 and 2 at 3.26 Å)"}, "lowest_mixture_of_other_formulas": [{"formula": "NaCeTe2", "space_group": "Fd-3m", "share_of_atoms": 0.5, "formation_energy_eV_per_atom": -1.569, "structure_is_by_analogy": true}, {"formula": "NaPuTe2", "space_group": "R-3m", "share_of_atoms": 0.5, "formation_energy_eV_per_atom": -1.364, "structure_is_from": "Alexandria"}], "energy_above_that_mixture_meV_per_atom": -2}, "structure": {"cell": {"a": 7.867, "b": 4.555, "c": 7.817, "beta": 109.64}, "sites": [["Na", "1a", 0, 0, 0], ["Na", "1e", 0.5, 0.5, 0], ["Ce", "1f", 0, 0.5, 0.5], ["Pu", "1g", 0.5, 0, 0.5], ["Te", "2m", 0.2509, 0, 0.743], ["Te", "2n", 0.257, 0.5, 0.26]], "relaxed_in": "r²SCAN+rVV10", "before_relaxation": {"source": "a calculated one from the Alexandria database", "space_group": "P2/m", "cell": {"a": 7.863, "b": 4.54, "c": 7.929, "beta": 109.34}, "sites": [["Na", "1a", 0, 0, 0], ["Na", "1e", 0.5, 0.5, 0], ["Ce", "1f", 0, 0.5, 0.5], ["Pu", "1g", 0.5, 0, 0.5], ["Te", "2m", 0.2461, 0, 0.7376], ["Te", "2n", 0.2558, 0.5, 0.2651]]}}, "notes_on_the_results": {"notes": ["Through its 6 Te, Na1 shares edges with 6 Na, 4 Ce and 2 Pu, and corners with 6 Pu. Through its 6 Te, Na2 shares edges with 6 Na, 2 Ce and 4 Pu, and corners with 6 Ce. Through its 6 Te, Ce shares edges with 6 Na, 2 Ce and 4 Pu, and corners with 6 Na. Through its 6 Te, Pu shares edges with 6 Na, 4 Ce and 2 Pu, and corners with 6 Na.", "The magnetic order is undecided, since the lowest states are too close to rank with confidence.", "The pattern of the opposed spins is in doubt, since the order that was lowest in rougher runs seems to lack a change of structure by which the ground state gained.", "Its gap is called direct or indirect in the zone of the magnetic cell, which is twice as large as the crystal's primitive cell and folds its bands. Spin–orbit coupling, which is left out, splits the 5f bands of plutonium, and may change the band gap markedly.", "Its bands and formation energy have no values with spin–orbit coupling, since the further runs for that didn't find the crystal's gap again, even without the coupling. In r²SCAN+rVV10 their gaps are 0.41 eV with it and none without it, on their own k-mesh."]}, "run_times": {"relaxation_and_ground_state": ["The learned potential PET-OMat, first guess at the structure, which DFT may not use (8 atoms): 8 s on 4 vCPUs (AMD EPYC).", "r²SCAN+rVV10 single point, 5 runs (8 atoms, spin-polarised): from 3.5 min (80 k-points, light settings) to 8.9 min (32 k-points) on 4 vCPUs (Intel Xeon), summing to 30 min.", "r²SCAN+rVV10 single point, 17 runs (spin-polarised): from 65 s (16 atoms, 40 k-points, light settings) to 37 min (16 atoms, 64 k-points) on 16 vCPUs, summing to 2.8 h.", "r²SCAN+rVV10 relaxation, 5 runs (spin-polarised): from 4.5 min (8 atoms, 128 k-points, 4 steps) to 48 min (16 atoms, 40 k-points, 7 steps) on 16 vCPUs, summing to 1.9 h.", "r²SCAN+rVV10 relaxation, 2 runs (16 atoms, 64 k-points, spin-polarised, 4 steps): 22 to 29 min each on 32 vCPUs (Intel Xeon).", "r²SCAN+rVV10 relaxation, with its SCF unconverged, 5 runs (16 atoms, spin-polarised): from 2.8 min to 9.1 min (both of those: 40 k-points) on 16 vCPUs, summing to 21 min.", "r²SCAN+rVV10 single point, with its SCF unconverged (16 atoms, 40 k-points, spin-polarised, light settings): 4.6 min on 16 vCPUs (Intel Xeon).", "r²SCAN+rVV10 single point with band energies, 3 runs (16 atoms, spin-polarised): from 3.0 min (30 k-points, bands at 15 k-points) to 45 min (64 k-points, bands at 40 k-points) on 16 vCPUs (Intel Xeon), summing to 73 min.", "r²SCAN+rVV10+SOC single point with band energies, 2 runs (16 atoms, 30 k-points): 79 min (with a search for the band edges over many further k-points) and 84 min (bands at 15 k-points) on 16 vCPUs (Intel Xeon).", "Together these used 175 vCPU-hours."]}}